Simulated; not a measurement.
{"step": "CH2CHCH2* → CH2CHCH* + H*", "face": "NiSi(111)", "about": "Part of a network of reactions for the thermal atomic layer deposition of NiSi on itself. The slab was cut from the crystal at rev-vdW-DF2's lattice (a = 5.156, b = 3.364, c = 5.600 Å), and is 8.2 Å thick, with its lowest 57% of atoms held and Ni and Si outermost. In rev-vdW-DF2 it had the lowest surface energy, by only 1 to 3%, of 39 endings of 9 low-index faces that aren't polar, each in its smallest cell, at chemical potentials midway between those of the film's equilibria with its two neighbouring solids. In rev-vdW-DF2's tests of this slab with Cl, CO and an adatom, a finer k-mesh than the energies' moved an energy of adsorption by up to 0.01 eV (0.8%), a wider cell (where the site was the same) by 0.009 eV (0.7%), and more held layers by 0.03 eV (2.3%), where the percentages are of those energies' mean size.", "method": "Plane-wave PAW DFT in our DFT code. rev-vdW-DF2 made the structures and vibrations, from starts that learned potentials proposed, and r²SCAN+rVV10, optB88-vdW and RPBE are single points on those structures. optB88-vdW is close kin to rev-vdW-DF2, so their agreement shows little, and RPBE has no dispersion, so it binds large fragments too weakly. A star marks what is adsorbed. Each fragment is alone in its cell on a clean face, where a film that grows is crowded and rough. Energies are electronic, with no zero-point energy unless they say so. The slab is Ni42Si48, with its lowest 51 atoms held, in a cell of 1.16 nm² by 25 Å, with a dipole correction. Its k-mesh is 2×2 shifted for structures and 3×3 shifted for energies, which are extrapolated from a Gaussian smearing of 0.2 eV. Each energy had a search for lower electronic states. rev-vdW-DF2's also tested for a magnet, and the other methods have spin only where it found one. Wavenumbers are with the slab held still, so by the reduced mass the stretch of a bond to one of its atoms is too low, by up to about half where that atom is much the lighter. Reactants and products are each at their lowest found, and apart, from runs that aren't among those timed here. Atoms count as bonded within 1.22 times the sum of their covalent radii plus 0.1 Å, and hollows of different stacking aren't told apart.", "search": "The learned potential PET-MAD began 18 scans and 40 guesses with the bonds half made, and refined the lowest, which it also tried at 24 other places. Another learned potential climbed from 32 copies of the lowest tops. DFT tried 2 of the lowest paths, and a lower one may exist. Moves between sites and conformers are taken to be faster than the step. One calculator jumped between all these structures, which is the likely cause of any warning on its trajectory's energy.", "known_errors": ["Against 15 barriers of small molecules on Ru, Rh, Ir and NiAl, derived from measurements (three are those of functionals that match molecular beams, one of them RPBE), the mean absolute error was 0.41 eV (46% of the mean size) in rev-vdW-DF2, 0.50 (55%) in r²SCAN+rVV10, 0.35 (39%) in optB88-vdW and 0.16 (18%) in RPBE. On average rev-vdW-DF2 put the 7 from the gas 0.56 eV (77%) too low, the 5 splittings on the surface 0.29 eV (31%) too low and the 3 recombinations 0.28 eV (22%) too high. In rev-vdW-DF2, 29 differences between them of over 0.2 eV (0.87 on average) were 58% off, and 86% had the right sign. So rev-vdW-DF2 missed our pass mark (0.2 eV and 25%, with differences under 50% off and 85% right in sign). RPBE met it. Trends between faces are barely tested. No measured case had a halogen, a precursor or a large ligand, or was on Mo or a silicide.", "A random 162 steps were searched again on PET-MAD alone, about three times as hard and from another seed. In rev-vdW-DF2 its top was over 0.1 eV lower (about 14% of a typical barrier) in 24, and that much higher in 11. Only 10 of the lower ones were converged saddles that lead to the products, and those were at most 0.5 eV lower.", "As a test of the program alone, VASP made r²SCAN+rVV10 single points on the same structures for 1099 steps of smaller fragments without spin. Its barriers differed from our DFT code's by a mean 0.004 eV (0.6% of their mean size), and by at most 0.03."], "outcome": "The top is a saddle that was converged on DFT's forces, with a negative curvature along its mode. DFT relaxations from its two sides gave the structures before and after it. Those could stop at 0.05 eV/Å, so either may be a shelf and no true minimum.", "top_above_the_reactants_eV": {"rev-vdW-DF2": 1.31, "r²SCAN+rVV10": 1.34, "optB88-vdW": 1.38, "RPBE": 1.39, "range": "0.08 eV, 6% of their mean size (0.07 eV without RPBE)"}, "reaction_energy_eV": {"rev-vdW-DF2": 0.37, "r²SCAN+rVV10": 0.28, "optB88-vdW": 0.37, "RPBE": 0.34, "range": "0.09 eV, 26% of their mean size (0.09 eV without RPBE)", "signs": "agree"}, "rates": {"about": "By transition-state theory, at kT/h over the highest in free energy of the top and the two sides, with no tunnelling, diffusion or count of equivalent paths. Where two fragments meet, a constant is per site, and is to be multiplied by both coverages. The adsorbate's atoms vibrate harmonically on a rigid slab, with imaginary modes and those under 50 cm⁻¹ raised to that, which understates the entropy of what is loosely bound.", "°C": [200, 300, 400], "forward": {"rev-vdW-DF2_zero_point_change_to_the_top_eV": -0.21, "rev-vdW-DF2_prefactor_over_the_top_at_300_°C_per_s": "9.2e+12", "log10_rate_constant_per_s": {"rev-vdW-DF2": [1.2, 3.3, 4.8], "r²SCAN+rVV10": [0.8, 3.0, 4.6], "optB88-vdW": [0.4, 2.6, 4.2], "RPBE": [0.3, 2.6, 4.2], "range": [0.9, 0.7, 0.6], "range_without_RPBE": [0.8, 0.7, 0.6]}}, "backward": {"rev-vdW-DF2_zero_point_change_to_the_top_eV": -0.1, "rev-vdW-DF2_prefactor_over_the_top_at_300_°C_per_s": "3.7e+12", "log10_rate_constant_per_s": {"rev-vdW-DF2": [3.6, 5.2, 6.4], "r²SCAN+rVV10": [2.4, 4.2, 5.5], "optB88-vdW": [2.8, 4.6, 5.8], "RPBE": [2.5, 4.3, 5.5], "range": [1.2, 1.0, 0.9], "range_without_RPBE": [1.2, 1.0, 0.9]}}}, "in_rev-vdW-DF2": {"apart": {"CH2CHCH2*": "C to 1 Si (×3)", "CH2CHCH*": "C to 1 Ni and 1 Si; C to 1 Ni; C to 1 Si", "H*": "H to 1 Si"}, "along_the_path": {"before": {"eV_against_the_top_on_the_structures_mesh": -1.31, "parting_C6–H7_Å": 1.1, "bonded": "C to 1 Si (×3)"}, "top": {"eV_against_the_top_on_the_structures_mesh": 0.0, "parting_C6–H7_Å": 1.76, "bonded": "C to 1 Si (×3); H to 1 Ni"}, "after": {"eV_against_the_top_on_the_structures_mesh": -0.07, "parting_C6–H7_Å": 2.28, "bonded": "C to 1 Si (×3); H to 1 Ni and 1 Si"}}, "at_the_top": {"bonds_to_the_slab_Å": {"C1–Si(s)": [1.91], "C4–Si(s)": [1.96], "C6–Si(s)": [1.84], "H7–Ni(s)": [1.65]}, "own_bonds_Å": {"C1–H2": 1.1, "C1–H3": 1.1, "C1–C4": 1.54, "C4–H5": 1.1, "C4–C6": 1.49, "C6–H8": 1.1}, "bader_charge_e": -2.03, "bader_charges_e": {"C1": -0.62, "H2": 0.02, "H3": 0.02, "C4": -0.52, "H5": 0.03, "C6": -0.83, "H7": -0.17, "H8": 0.05}, "work_function_eV": {"clean": 4.92, "with_it": 4.5}, "d_band_centre_of_the_bonded_atoms_when_clean_eV": -1.9, "largest_move_of_a_slab_atom_Å": 0.55, "wavenumbers_cm-1": "440i 183 246 372 435 471 554 637 668 706 716 866 945 972 1052 1074 1103 1177 1265 1380 2926 2949 2979 2999", "structure_Å": "C1 0.00 0.00 1.71; H2 0.59 -0.58 2.44; H3 -0.11 1.03 2.10; C4 -1.39 -0.63 1.50; H5 -2.08 -0.32 2.30; C6 -1.49 -2.09 1.21; H7 -3.02 -2.01 0.34; H8 -1.94 -2.75 1.96; Si(s) 0.89 0.10 0.02; Si(s) -2.18 -0.20 -0.24; Si(s) -0.57 -2.77 -0.24; Ni(s) -4.33 -1.43 -0.48"}}, "run_times": ["a search for a fragment's poses with the learned potential PET-MAD (98 atoms): 604 s on 16 vCPUs (AMD EPYC).", "a search for a step's saddles with the learned potential PET-MAD (98 atoms): 1,232 s on 16 vCPUs (AMD EPYC).", "rev-vdW-DF2 search for a saddle and its ends in our DFT code, with the learned potential PET-MAD choosing the steps (98 atoms): 682 s on 16 vCPUs (AMD EPYC).", "rev-vdW-DF2 relaxation of a slab in our DFT code (90 atoms): 40 s on 16 vCPUs (AMD EPYC).", "rev-vdW-DF2 single point on a slab in our DFT code, with a search for lower electronic states, 3 runs (90 to 98 atoms): 27 to 283 s each on 16 vCPUs (AMD EPYC).", "r²SCAN+rVV10 single point on a slab in our DFT code, with a search for lower electronic states, 2 runs (90 to 98 atoms): 126 to 199 s each on 16 vCPUs (AMD EPYC).", "optB88-vdW single point on a slab in our DFT code, with a search for lower electronic states, 2 runs (90 to 98 atoms): 44 to 75 s each on 16 vCPUs (AMD EPYC).", "RPBE single point on a slab in our DFT code, with a search for lower electronic states, 2 runs (90 to 98 atoms): 29 to 47 s each on 16 vCPUs (AMD EPYC).", "searches for saddles and their ends with a learned potential, and not DFT (98 atoms): 26 s on one shared H100.", "rev-vdW-DF2 force constants of an adsorbate by finite differences in our DFT code, 2 runs (98 atoms): 512 to 522 s each on 16 vCPUs (AMD EPYC)."]}